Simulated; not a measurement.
{"material": "LaIr4B4", "space_group": "P4_2/n (86)", "method": "Plane-wave PAW DFT in our DFT code, on a perfect, fully ordered crystal, which may really be disordered, or stable only at another pressure or temperature. The main method, r²SCAN, relaxed it at 0 K within its space group, and searched its primitive cell for a lower electronic or magnetic state. Its Fermi surface is in r²SCAN, PBEsol, LAK (the meta-GGA of Lebeda, Aschebrock and Kümmel), HSE06 and r²SCAN with spin–orbit coupling, all from that structure and any moments, with no further search. Spin–orbit coupling is left out unless it's named. The interpolated bands were cut into sheets at a row of energies, for a thermal mean at 295 K, and Chambers's formula was summed over the electrons' semiclassical orbits on them, without magnetic breakdown. Except in any section on phonons, the scattering isn't calculated. Every state is assumed to have either the same mean free path λ or the same relaxation time, whose size then cancels from the weak-field Hall coefficient.", "definitions": "The Hall tensor R is that of E = (R B) × J, and is negative for electrons. Its mean is a third of its trace. The Hall density is 1/|eR|, from that mean, and counts the carriers only for a single round pocket. ρλ is the resistivity times an equal path, and its mean is that of the mean conductivity. The Hall mobility is the size of the mean R over the mean resistivity, so in an anisotropic metal it mixes directions. It's left out where the anisotropy is extreme, or puts it above the mobility for every choice of axes. The ballistic conductance is per area of the named plane. x lies along a, y in the plane of a and b, and z at right angles to both.", "tests": "Our tests, as shares of a Hall tensor's largest component (or of 0.5e-10 m³/C, if that is more), for assumed scattering: in the main method, finer meshes and sheets moved about 4,000 metals' tensors at 0 K by a median 0.3%, about one in 100 by over 10%, and the worst by 56%. Our own sum over the triangles stands in for the orbits where the usual sheets failed, where ρλ differs over tenfold between directions, or where the tensors at 0 and 295 K lie very far apart. In PBEsol, VASP with BoltzTraP2 repeated 131 cells of up to 8 atoms within a median 2.5% for equal paths and 5% for equal times, though a tenth were over about 20% off, and the worst 73%. The finer settings moved the mean transverse magnetoresistance at 100 T nm by a median 0.3% of itself and up to 20%, where it's over 0.001%. HSE06's k-mesh is twice as coarse as the others', and neither it nor the phonons' meshes were tested.", "lab_check": "Our Hall coefficients missed their lab check, which was fixed beforehand for equal paths. In 15 nonmagnetic compounds at room temperature, two of them silicides and none an aluminide, the main method's differed from the measured ones by a median 59%, with one sign wrong, and 5 of 14 elements' signs were wrong too. For equal times the compounds' differed by 57%, with no sign wrong. With the phonons' own scattering they differed by 39%, with no sign wrong, in the 14 that gave a value. Most of the measurements are of films or were read off figures, and three doubtful ones were left out. Other studies of three of our worst misses, which we looked for only afterwards, differ from those used by up to tenfold and lie nearer to ours, so these figures may overstate our errors up to twofold.", "series": ["Crystals in P4_2/n with 8 B, 2 La and 8 X in the primitive cell: Hall coefficients"], "doubts": ["Some of these results are doubtful; see the notes after them."], "with_the_phonons'_scattering": "Its phonons weren't calculated, so its stability is unchecked too.", "Hall_coefficient_at_295_K_for_assumed_scattering_1e-10_m3_C": {"r²SCAN": {"equal_mean_free_paths": {"field along a": 4.17, "field along c": -35.0, "mean": -8.88}, "equal_relaxation_times": {"field along a": 3.77, "field along c": -27.9, "mean": -6.79}}, "PBEsol": {"equal_mean_free_paths": {"field along a": 3.07, "field along c": -32.8, "mean": -8.9}, "equal_relaxation_times": {"field along a": 2.92, "field along c": -27.2, "mean": -7.1}}, "LAK": {"equal_mean_free_paths": {"field along a": 4.9, "field along c": -34.7, "mean": -8.28}, "equal_relaxation_times": {"field along a": 4.44, "field along c": -27.1, "mean": -6.08}}, "HSE06": {"equal_mean_free_paths": {"field along a": 8.02, "field along c": -39.3, "mean": -7.75}, "equal_relaxation_times": {"field along a": 6.3, "field along c": -24.9, "mean": -4.11}}, "r²SCAN with spin–orbit coupling": {"equal_mean_free_paths": {"field along a": 6.44, "field along c": -30.4, "mean": -5.83}, "equal_relaxation_times": {"field along a": 5.38, "field along c": -16.5, "mean": -1.93}}}, "its_mean_for_equal_paths": {"sign": "All 5 methods with a value have it negative, though they share that assumption.", "range_across_methods_1e-10_m3_C": 3.07, "as_percent_of_their_mean_size": 39.0}, "from_that_mean": {"r²SCAN": {"sign": "as of electrons", "Hall_density_1e22_per_cm3": 0.703, "Hall_density_per_atom": 0.0921, "Hall_mobility_for_each_nm_of_path_cm2_V_s": 2.98}, "PBEsol": {"sign": "as of electrons", "Hall_density_1e22_per_cm3": 0.702, "Hall_density_per_atom": 0.0919, "Hall_mobility_for_each_nm_of_path_cm2_V_s": 3.05}, "LAK": {"sign": "as of electrons", "Hall_density_1e22_per_cm3": 0.754, "Hall_density_per_atom": 0.0987, "Hall_mobility_for_each_nm_of_path_cm2_V_s": 2.79}, "HSE06": {"sign": "as of electrons", "Hall_density_1e22_per_cm3": 0.805, "Hall_density_per_atom": 0.105, "Hall_mobility_for_each_nm_of_path_cm2_V_s": 2.39}, "r²SCAN with spin–orbit coupling": {"sign": "as of electrons", "Hall_density_1e22_per_cm3": 1.07, "Hall_density_per_atom": 0.14, "Hall_mobility_for_each_nm_of_path_cm2_V_s": 1.74}}, "by_band_in_r²SCAN_for_equal_paths": {"about": "The bands near the Fermi level, upwards in energy, but for those with next to no part. Two that a screw axis sticks together on a face of the zone count as one.", "bands": [{"percent_of_the_conductivity": 0.0, "part_of_the_mean_Hall_coefficient_1e-10_m3_C": 0.01}, {"percent_of_the_conductivity": 0.3, "part_of_the_mean_Hall_coefficient_1e-10_m3_C": 0.434}, {"percent_of_the_conductivity": 66.3, "part_of_the_mean_Hall_coefficient_1e-10_m3_C": -2.61}, {"percent_of_the_conductivity": 33.4, "part_of_the_mean_Hall_coefficient_1e-10_m3_C": -6.7}, {"percent_of_the_conductivity": 0.0, "part_of_the_mean_Hall_coefficient_1e-10_m3_C": -0.01}]}, "magnetoresistance": {"about": "The rise of the resistivity in a field, in % and to no finer than 0.001, for equal paths. It depends only on the field times the path. A mean is over fields and currents along x, y and z. These values have no lab check.", "transverse_mean": {"r²SCAN": {"100 T nm": 2.1, "1000 T nm": 51.0}, "PBEsol": {"100 T nm": 2.0, "1000 T nm": 49.0}, "LAK": {"100 T nm": 2.1, "1000 T nm": 52.0}, "HSE06": {"100 T nm": 2.5, "1000 T nm": 61.0}, "r²SCAN with spin–orbit coupling": {"100 T nm": 1.8, "1000 T nm": 47.0}}, "longitudinal_mean": {"r²SCAN": {"100 T nm": 1.1, "1000 T nm": 29.0}, "PBEsol": {"100 T nm": 1.1, "1000 T nm": 28.0}, "LAK": {"100 T nm": 1.1, "1000 T nm": 28.0}, "HSE06": {"100 T nm": 1.2, "1000 T nm": 35.0}, "r²SCAN with spin–orbit coupling": {"100 T nm": 0.96, "1000 T nm": 29.0}}, "in_r²SCAN_at_100_T_nm": {"field along x": {"current along x": 1.5, "current along y": 2.7, "current along z": 1.3}, "field along y": {"current along x": 2.7, "current along y": 1.5, "current along z": 1.3}, "field along z": {"current along x": 2.1, "current along y": 2.1, "current along z": 0.32}}}, "Fermi_surface": {"r²SCAN": {"rho_lambda_1e-16_ohm_m2": {"along a": 54.2, "along c": 15.7, "mean": 29.8}, "mean_speed_1e5_m_s": 3.68, "ballistic_conductance_1e15_S_m2": {"(001)": 0.373, "(100)": 0.167, "(110)": 0.172, "(101)": 0.345, "(111)": 0.323}}, "PBEsol": {"rho_lambda_1e-16_ohm_m2": {"along a": 50.5, "along c": 15.8, "mean": 29.2}, "mean_speed_1e5_m_s": 3.42, "ballistic_conductance_1e15_S_m2": {"(001)": 0.373, "(100)": 0.175, "(110)": 0.181, "(101)": 0.347, "(111)": 0.326}}, "LAK": {"rho_lambda_1e-16_ohm_m2": {"along a": 53.9, "along c": 15.6, "mean": 29.7}, "mean_speed_1e5_m_s": 3.76, "ballistic_conductance_1e15_S_m2": {"(001)": 0.375, "(100)": 0.168, "(110)": 0.174, "(101)": 0.346, "(111)": 0.324}}, "HSE06": {"rho_lambda_1e-16_ohm_m2": {"along a": 73.3, "along c": 15.3, "mean": 32.4}, "mean_speed_1e5_m_s": 4.49, "ballistic_conductance_1e15_S_m2": {"(001)": 0.375, "(100)": 0.137, "(110)": 0.141, "(101)": 0.339, "(111)": 0.312}}, "r²SCAN with spin–orbit coupling": {"rho_lambda_1e-16_ohm_m2": {"along a": 66.3, "along c": 16.8, "mean": 33.4}, "mean_speed_1e5_m_s": 3.29, "ballistic_conductance_1e15_S_m2": {"(001)": 0.344, "(100)": 0.143, "(110)": 0.146, "(101)": 0.317, "(111)": 0.295}}}, "at_0_K": {"Hall_coefficient_1e-10_m3_C": {"r²SCAN": {"equal_mean_free_paths": {"field along a": 6.0, "field along c": -34.2, "mean": -7.39}, "equal_relaxation_times": {"field along a": 4.44, "field along c": -27.1, "mean": -6.09}}}, "largest_change_of_a_component_with_finer_meshes_and_sheets_in_r²SCAN": {"equal_mean_free_paths": {"1e-10_m3_C": 0.07, "percent_of_the_largest_component": 0.2}, "equal_relaxation_times": {"1e-10_m3_C": 0.12, "percent_of_the_largest_component": 0.4}}}, "copper_calculated_likewise": {"Hall_coefficient_at_295_K_1e-10_m3_C": {"with_the_phonons'_scattering": {"r²SCAN": -0.399, "PBEsol": -0.389, "RPBE": -0.477}, "equal_mean_free_paths": {"r²SCAN": -0.357, "PBEsol": -0.358, "LAK": -0.35, "HSE06": -0.375}, "equal_relaxation_times": {"r²SCAN": -0.452, "PBEsol": -0.453, "LAK": -0.444, "HSE06": -0.472}}, "transverse_magnetoresistance_at_100_T_nm_percent": {"r²SCAN": 0.027, "PBEsol": 0.027, "LAK": 0.027, "HSE06": 0.028}}, "structure_in_r²SCAN": {"conventional_cell": {"lengths_A": [7.7186, 7.7186, 3.9591], "angles_deg": [90.0, 90.0, 90.0]}, "primitive_vectors_A": [[7.7186, 0.0, 0.0], [0.0, 7.7186, 0.0], [0.0, 0.0, 3.9591]], "fractional_sites": [["La", 0.0, 0.0, 0.0], ["La", 0.5, 0.5, 0.5], ["Ir", 0.8408, 0.3909, 0.8939], ["Ir", 0.1592, 0.6091, 0.8939], ["Ir", 0.1091, 0.3408, 0.3939], ["Ir", 0.8909, 0.6592, 0.3939], ["Ir", 0.6592, 0.1091, 0.6061], ["Ir", 0.3408, 0.8909, 0.6061], ["Ir", 0.3909, 0.1592, 0.1061], ["Ir", 0.6091, 0.8408, 0.1061], ["B", 0.7796, 0.6583, 0.8946], ["B", 0.2204, 0.3417, 0.8946], ["B", 0.8417, 0.2796, 0.3946], ["B", 0.1583, 0.7204, 0.3946], ["B", 0.7204, 0.8417, 0.6054], ["B", 0.2796, 0.1583, 0.6054], ["B", 0.6583, 0.2204, 0.1054], ["B", 0.3417, 0.7796, 0.1054]]}, "notes_on_the_results": {"doubts": ["In HSE06 the program warned of a possible lower state, with a gap or unpaired spins, though true metals can get that warning too. None was searched for.", "In r²SCAN its ρλ differs 3.5-fold between directions, so a polycrystal's Hall coefficient can lie far from this mean."]}, "run_times": ["r²SCAN relaxation of the crystal, with a search for lower electronic states, in our DFT code (18 atoms): 456 s on 32 vCPUs (Intel Xeon).", "r²SCAN Fermi sheets at 295 K, with their orbits in a magnetic field, in our DFT code (18 atoms): 636 s on 16 vCPUs (Intel Xeon).", "r²SCAN Fermi sheets at 0 K, with their orbits in a magnetic field, in our DFT code, 2 runs (18 atoms): 56 to 213 s each on 16 vCPUs (Intel Xeon).", "PBEsol Fermi sheets at 295 K, with their orbits in a magnetic field, in our DFT code (18 atoms): 196 s on 16 vCPUs (Intel Xeon).", "LAK Fermi sheets at 295 K, with their orbits in a magnetic field, in our DFT code (18 atoms): 334 s on 16 vCPUs (Intel Xeon).", "HSE06 Fermi sheets at 295 K, with their orbits in a magnetic field, in our DFT code (18 atoms): 373 s on 16 vCPUs (Intel Xeon).", "r²SCAN with spin–orbit coupling Fermi sheets at 295 K, with their orbits in a magnetic field, in our DFT code (18 atoms): 295 s on 16 vCPUs (AMD EPYC)."]}